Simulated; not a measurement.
{"formula": "PaNbMoO6", "space_group": "P-31c", "property": "relaxed structure and formation energy", "method": {"name": "r²SCAN+U (U = 2.7 eV on Mo)", "program": "dft", "known_error": "On oxides and halides with a U in our tests, it missed measured formation enthalpies by 0.03 eV per atom and volumes by 1% on average."}, "notes": ["A learned potential took the relaxation's first steps, and DFT finished it. No distortion of lower symmetry was looked for, except any that an order of spins or orbitals brings, so the crystal may be unstable against one.", "The values with spin–orbit coupling rest on a further run, with no atom moved and the spins started along c. All the others leave it out. With Pa to Cm we haven't tested the coupling's effect on the formation energy against measurement, and it can differ much between functionals and between programs.", "The hull is built from a list of measured and predicted phases of these elements, in the same method. Most of those were relaxed by a learned potential and then loosely by DFT, which in a few left the potential's cell as it was.", "The energies of the metals with a U, and of O₂, F₂ and Cl₂, each have a shift that is fitted to measured formation enthalpies.", "Through its 6 O, Pa shares edges with 3 Nb, and corners with 6 Mo. Through its 6 O, Nb shares edges with 3 Pa, and corners with 6 Mo. Through its 6 O, Mo shares corners with 6 Pa and 6 Nb.", "Our list of phases has no other structure of this formula, so none was compared.", "Few compounds of Pa have been made, so a missing competing phase is likelier than usual.", "Protactinium has no stable isotope, so this crystal is radioactive.", "Its gap is called direct or indirect in the zone of the magnetic cell, which is twice as large as the crystal's primitive cell and folds its bands.", "The gap in r²SCAN+U may be too narrow, but a U on Mo or W can also open a gap in a crystal that is really a metal.", "r²SCAN+U can choose the wrong magnetic order, or give one to a crystal that really has none."], "caution": "Some of these results are doubtful; see the notes after them.", "structure": {"cell": {"a": 5.512, "c": 8.844}, "sites": [["Pa", "2c", "1/3", "2/3", 0.25], ["Nb", "2d", "2/3", "1/3", 0.25], ["Mo", "2b", 0, 0, 0], ["O", "12i", 0.0225, 0.3467, 0.6286]], "relaxed_in": "r²SCAN+U (U = 2.7 eV on Mo)", "before_relaxation": {"source": "a calculated one from the Alexandria database", "space_group": "P-31c", "cell": {"a": 5.56, "c": 9.055}, "sites": [["Pa", "2c", "1/3", "2/3", 0.25], ["Nb", "2d", "2/3", "1/3", 0.25], ["Mo", "2b", 0, 0, 0], ["O", "12i", 0.0198, 0.3479, 0.6297]]}}, "values": {"formation_energy_eV_per_atom": -2.896, "energy_above_hull_meV_per_atom": 181, "band_gap_eV": 0.23, "gap_is_direct": true, "least_direct_gap_eV": 0.23, "density_g_per_cm3": 7.36, "volume_Å3_per_atom": 12.93, "magnetic_order": "antiferromagnetic", "kind_of_order_is_decided_in_this_method": true, "net_moment_μB_per_formula_unit": 0.0, "formation_energy_with_spin_orbit_eV_per_atom": -2.905, "band_gap_with_spin_orbit_eV": 0.22, "dimensions_of_bonding": 3, "is_polar": false, "nearest_neighbours_Å": {"Nb–O": 2.04, "Mo–O": 2.17, "Pa–O": 2.21}, "neighbours": {"Pa": "6 O at 2.21 Å [PaO₆ octahedron, angles 79 to 98°]", "Nb": "6 O at 2.04 Å [NbO₆ octahedron, angles 83 to 95°]", "Mo": "6 O at 2.17 Å [MoO₆ octahedron, angles 85 to 95°]", "O": "1 Nb at 2.04 Å, 1 Mo at 2.17 Å and 1 Pa at 2.21 Å"}, "shortest_distances_of_other_pairs_Å": {"Pa–Nb": 3.18, "Pa–Mo": 3.88, "Nb–Mo": 3.88}, "lowest_mixture_of_other_formulas": [{"formula": "NbMoO4", "space_group": "I4_1md", "share_of_atoms": 0.456, "formation_energy_eV_per_atom": -2.591, "structure_is_from": "our own calculations"}, {"formula": "Pa2O5", "space_group": "R-3m", "share_of_atoms": 0.389, "formation_energy_eV_per_atom": -3.954, "structure_is_from": "our own calculations"}, {"formula": "Nb12O29", "space_group": "C2/m", "share_of_atoms": 0.12, "formation_energy_eV_per_atom": -2.986, "structure_is_from": "the Materials Project"}, {"formula": "Mo", "share_of_atoms": 0.035}], "energy_above_that_mixture_meV_per_atom": 181}, "notes_on_the_results": {"notes": ["The formation energy is relative to tetragonal Pa, bcc Nb, Mo's fitted energy and O₂'s fitted energy.", "The lowest calculated mixture of competing phases rests on the fitted energy of Mo, with which that metal's compounds are usually off by 0.1 eV for each of its atoms, and seldom by over 0.3. Alloys and other metal-rich compounds of Mo are left out in r²SCAN+U, and one of them might lower the mixture.", "In its magnetic order, a distortion strains the crystal by up to 1.0% and shifts atoms by up to 0.06 Å, which is averaged out in the structure that is given. Before that averaging, Mo has 6 O (2 at 2.15, 2 at 2.18 and 2 at 2.19 Å).", "Occupations of the d shells' natural orbitals, out of 1 for each spin, with U = 2.7 eV on Mo: Mo, majority 0.98, 0.97 × 2, 0.32, 0.27 and minority 0.24, 0.23, 0.09, 0.08 × 2.", "The electrons with a U may settle in several states, and this is the lowest that a search found in this cell.", "Spin–orbit coupling changes the gap by at most a third, and on average narrows the direct gaps by under a third of the least one, so the bands are taken not to be inverted by it. Its band edges weren't searched for again with spin–orbit coupling, so its gap with that may be too wide."]}, "run_times": {"relaxation_and_ground_state": ["The learned potential PET-MAD, first guess at the structure, which DFT may not use (18 atoms): 14 s on 4 vCPUs (AMD EPYC).", "r²SCAN+U single point, 11 runs: from 18 s (18 atoms, 144 k-points, light settings) to 2.0 min (18 atoms, 48 k-points, spin-polarised) on 4 vCPUs, summing to 6.2 min.", "r²SCAN+U single point, 38 runs (spin-polarised): from 9 s (18 atoms, 108 k-points, light settings) to 5.0 min (36 atoms, 300 k-points) on 16 vCPUs, summing to 30 min.", "r²SCAN+U search for the lowest filling of the orbitals, 3 runs (spin-polarised, light settings): from 16 s (36 atoms, 6 k-points) to 87 s (18 atoms, 18 k-points) on 4 vCPUs (AMD EPYC), summing to 2.6 min.", "r²SCAN+U relaxation, 11 runs (spin-polarised): from 51 s (18 atoms, 180 k-points, 2 steps) to 39 min (72 atoms, 48 k-points, 16 steps) on 16 vCPUs (AMD EPYC), summing to 92 min.", "r²SCAN+U single point with band energies, 3 runs (36 atoms, spin-polarised): from 54 s (36 k-points, bands at 12 k-points) to 4.5 min (300 k-points, bands at 102 k-points) on 16 vCPUs, summing to 9.1 min.", "r²SCAN+U+SOC single point with band energies (36 atoms, 36 k-points, bands at 12 k-points): 5.2 min on 16 vCPUs (AMD EPYC).", "Together these used 37 vCPU-hours."]}}